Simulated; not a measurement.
{"formula": "Sc6SbP2S3", "space_group": "C2/m", "property": "relaxed structure and formation energy", "method": {"name": "r²SCAN", "program": "dft", "known_error": "On compounds other than oxides and halides in our tests, it missed measured formation enthalpies by 0.06 eV per atom and volumes by 1.6% on average. Its competing phases and elements may have used any of our builds. Put on one zero, their energies agreed within 0.13 meV per atom in nine of ten, but about one magnetic run in fifty ended in another state."}, "notes": ["A learned potential took the relaxation's first steps, and DFT finished it. No distortion of lower symmetry was looked for, except any that an order of spins or orbitals brings, so the crystal may be unstable against one.", "The values with spin–orbit coupling rest on a further run, with no atom moved. All the others leave it out.", "The hull is built from a list of measured and predicted phases of these elements, in the same method. Most of those were relaxed by a learned potential and then loosely by DFT, which in a few left the potential's cell as it was.", "In our tests the cohesive energies of 22 transition metals missed by 0.4 eV per atom on average, and a compound carries its elements' errors in proportion.", "The states at the Fermi level are averaged over about 0.1 eV.", "A label such as Sc1 counts that element's sites, in the structure's order.", "Our list of phases has no other structure of this formula, so none was compared."], "structure": {"cell": {"a": 16.542, "b": 3.78, "c": 7.637, "beta": 103.09}, "sites": [["Sc", "4i", 0.1708, 0, 0.5784], ["Sc", "4i", 0.175, 0, 0.1014], ["Sc", "4i", 0.4957, 0, 0.7264], ["Sb", "2a", 0, 0, 0], ["P", "4i", 0.3324, 0, 0.6638], ["S", "2c", 0, 0, 0.5], ["S", "4i", 0.3352, 0, 0.1668]], "relaxed_in": "r²SCAN", "before_relaxation": {"source": "a calculated one from the Alexandria database", "space_group": "C2/m", "cell": {"a": 16.566, "b": 3.781, "c": 7.645, "beta": 103.15}, "sites": [["Sc", "4i", 0.171, 0, 0.5783], ["Sc", "4i", 0.1759, 0, 0.1011], ["Sc", "4i", 0.4957, 0, 0.7254], ["Sb", "2a", 0, 0, 0], ["P", "4i", 0.3325, 0, 0.6644], ["S", "2c", 0, 0, 0.5], ["S", "4i", 0.3358, 0, 0.1673]]}}, "values": {"formation_energy_eV_per_atom": -1.802, "energy_above_hull_meV_per_atom": 52, "cohesive_energy_eV_per_atom": 5.33, "band_gap_eV": 0.0, "states_at_fermi_level_per_eV_per_atom": 0.37, "unenhanced_sommerfeld_coefficient_mJ_per_K2_per_mol_of_atoms": 0.88, "density_g_per_cm3": 3.92, "volume_Å3_per_atom": 19.38, "magnetic_order": "none", "formation_energy_with_spin_orbit_eV_per_atom": -1.803, "band_gap_with_spin_orbit_eV": 0.0, "states_at_fermi_level_with_spin_orbit_per_eV_per_atom": 0.37, "dimensions_of_bonding": 3, "is_polar": false, "nearest_neighbours_Å": {"Sc–S": 2.57, "Sc–P": 2.6, "Sc–Sb": 2.81}, "neighbours": {"Sc1": "3 P (1 at 2.60 and 2 at 2.64 Å), 3 S (2 at 2.73 and 1 at 2.75 Å) and 11 Sc at 3.64 to 3.84 Å [ScP₃S₃ octahedron]", "Sc2": "3 S (1 at 2.58 and 2 at 2.76 Å), 2 P at 2.63 Å, 1 Sb at 2.82 Å and 9 Sc at 3.64 to 3.87 Å", "Sc3": "3 S (2 at 2.57 and 1 at 2.73 Å), 1 P at 2.63 Å, 2 Sb at 2.81 Å and 9 Sc at 3.49 to 3.87 Å", "Sb": "6 Sc (4 at 2.81 and 2 at 2.82 Å) [octahedron, angles 85 to 95°]", "P": "6 Sc (1 at 2.60, 3 at 2.63 and 2 at 2.64 Å)", "S1": "6 Sc (4 at 2.57 and 2 at 2.75 Å)", "S2": "6 Sc (1 at 2.58, 3 at 2.73 and 2 at 2.76 Å)"}, "shortest_distances_of_other_pairs_Å": {"Sb–Sb": 3.78}, "lowest_mixture_of_other_formulas": [{"formula": "Sc3PS2", "space_group": "Immm", "share_of_atoms": 0.5, "formation_energy_eV_per_atom": -2.025, "structure_is_from": "Alexandria"}, {"formula": "Sc2PS", "space_group": "R-3m", "share_of_atoms": 0.333, "formation_energy_eV_per_atom": -1.966, "structure_is_by_analogy": true}, {"formula": "ScSb", "space_group": "Fm-3m", "share_of_atoms": 0.167, "formation_energy_eV_per_atom": -1.121, "structure_is_from": "the Materials Project"}], "energy_above_that_mixture_meV_per_atom": 52}, "notes_on_the_results": {"notes": ["Through its 3 P and 3 S, Sc1 shares edges with 12 Sc, and corners with 6 Sc (Sc–P/S–Sc 175 to 180°). Through its 2 P and 3 S, Sc2 shares edges with 8 Sc, and corners with 9 Sc (Sc–P/S–Sc 95 to 176°). Through its 1 P and 3 S, Sc3 shares edges with 5 Sc, and corners with 10 Sc (Sc–S/P–Sc 95 to 180°). That count leaves out Sb.", "The formation energy is relative to hcp Sc (ferromagnetic in r²SCAN, unlike the real metal; the moments lower that metal by about 40 meV per Sc atom), rhombohedral Sb, black P (measured enthalpies usually start from red P or else from white P, which lies higher) and orthorhombic S₈.", "No lower state came from starting with parallel spins."]}, "run_times": {"relaxation_and_ground_state": ["The learned potential PET-MAD, first guess at the structure, which DFT may not use (12 atoms): 13 s on 4 vCPUs (AMD EPYC).", "r²SCAN single point, 2 runs (12 atoms): 8 s (36 k-points, spin-polarised) and 12 s (162 k-points, light settings) on 4 vCPUs (AMD EPYC).", "r²SCAN single point, 3 runs (12 atoms): from 8 s to 17 s (both of those: 162 k-points, spin-polarised, light settings) on 16 vCPUs, summing to 36 s.", "r²SCAN relaxation, 2 runs (12 atoms): 12 s (200 k-points, 5 steps) and 22 s (450 k-points, 4 steps) on 16 vCPUs (AMD EPYC).", "r²SCAN single point with band energies (12 atoms, 192 k-points, bands at 282 k-points): 15 s on 16 vCPUs (AMD EPYC).", "r²SCAN single point with density of states (12 atoms, 96 k-points, 768-point k-mesh for the density of states): 10 s on 16 vCPUs (AMD EPYC).", "r²SCAN+SOC single point with density of states (12 atoms, 96 k-points, 768-point k-mesh for the density of states): 38 s on 16 vCPUs (AMD EPYC).", "Together these used 38 vCPU-minutes."]}}